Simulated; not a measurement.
{"formula": "TaRhGe", "space_group": "Pnma", "property": "Seebeck coefficient against doping and temperature", "of": {"carriers": "electrons"}, "method": {"name": "Boltzmann equation at a constant relaxation time, on HSE06's bands with spin–orbit coupling, as our own script fitted them to its levels and r²SCAN's", "program": "The DFT code and BoltzTraP2 26.3.1", "known_error": "In our tests on five undoped semimetals at 300 K, it had the wrong sign in two, and missed the measured coefficients by 8 to 79 μV/K, while it gave another, Fe₂VAl, a false gap of about 1 eV. In later tests with the DFT code on ScAs and WSi₂, whose bands overlap by over 1 eV, it had the right signs, and missed their small coefficients by up to 7 μV/K. Our only test on a doped crystal whose bands overlap by over 0.1 eV in r²SCAN was Cu₃SbSe₄, which is really a semiconductor, and there it missed measured coefficients by up to 370 μV/K."}, "notes": ["BoltzTraP2 interpolated the bands from 753 k-points that symmetry leaves distinct, and misses further points near the edges by about 2 meV.", "Each mass is that of one parabolic band with as many electrons and the same conductivity or Seebeck coefficient. Those are of the electrons alone, and count the undoped crystal's own among them.", "The values without an axis are for grains of all orientations side by side.", "While one sign of carrier conducts, the coefficient depends on how the relaxation time changes with energy, and not on its length. The second set of values has scattering in proportion to the density of states, which in doped crystals missed measurements by more, nearly always falling short, and sometimes had the wrong sign. Among undoped semimetals it had the measured sign in CoSi, NbP, NbAs, TaAs and ScAs, but on r²SCAN's bands not in Fe₂VAl.", "Doping only moves the Fermi level in the static crystal's bands, which is crude at 10²¹ per cm³. Phonon drag and polarons are left out, and whether the crystal can be so doped or so heated isn't calculated.", "The remaining notes are on the crystal's structure and ground state.", "A real form can lie above another if it is made at high pressure or temperature. DFT can also misrank two forms, as r²SCAN puts rutile above anatase, and hcp Co above bcc."], "caution": "Some of these results are doubtful; see the notes after them.", "values": {"net_doping_per_cm3": [1e+18, 1e+19, 1e+20, 1e+21], "seebeck_coefficient_microvolt_per_K": {"300 K": [15, 15, 10, -17], "600 K": [12, 12, 8, -24], "900 K": [7, 7, 4, -23]}, "seebeck_coefficient_with_scattering_by_density_of_states_microvolt_per_K": {"300 K": [-26, -27, -30, -2], "600 K": [-30, -30, -30, -9], "900 K": [-28, -28, -27, -10]}, "seebeck_coefficient_by_axis_microvolt_per_K": {"a": {"300 K": [26, 26, 23, -13], "600 K": [27, 27, 24, -13], "900 K": [23, 23, 21, -9]}, "b": {"300 K": [10, 9, 4, -21], "600 K": [5, 4, 0, -31], "900 K": [-1, -2, -5, -30]}, "c": {"300 K": [10, 9, 7, -14], "600 K": [8, 8, 5, -21], "900 K": [4, 4, 2, -24]}}, "conductivity_over_relaxation_time_1e18_per_ohm_m_s": {"300 K": [43, 43, 42, 50], "600 K": [47, 47, 47, 52], "900 K": [51, 51, 51, 54]}, "conductivity_over_relaxation_time_by_axis_1e18_per_ohm_m_s": {"a": {"300 K": [40, 40, 38, 39], "600 K": [43, 43, 42, 41], "900 K": [46, 46, 45, 44]}, "b": {"300 K": [59, 59, 58, 79], "600 K": [67, 67, 67, 80], "900 K": [75, 75, 75, 83]}, "c": {"300 K": [30, 29, 29, 33], "600 K": [31, 31, 31, 34], "900 K": [34, 34, 34, 36]}}, "undoped_seebeck_coefficient_microvolt_per_K": {"300 K": 15, "600 K": 12, "900 K": 7}, "undoped_seebeck_coefficient_with_scattering_by_density_of_states_microvolt_per_K": {"300 K": -26, "600 K": -30, "900 K": -28}, "undoped_seebeck_coefficient_by_axis_microvolt_per_K": {"a": {"300 K": 26, "600 K": 27, "900 K": 23}, "b": {"300 K": 10, "600 K": 5, "900 K": -1}, "c": {"300 K": 10, "600 K": 8, "900 K": 4}}, "undoped_conductivity_over_relaxation_time_1e18_per_ohm_m_s": {"300 K": 43, "600 K": 47, "900 K": 51}, "undoped_conductivity_over_relaxation_time_by_axis_1e18_per_ohm_m_s": {"a": {"300 K": 40, "600 K": 43, "900 K": 46}, "b": {"300 K": 59, "600 K": 67, "900 K": 75}, "c": {"300 K": 30, "600 K": 31, "900 K": 34}}, "undoped_carriers_of_each_sign_per_cm3": {"300 K": 3.5e+20, "600 K": 4.4e+20, "900 K": 5.9e+20}, "fermi_level_above_the_conduction_band_bottom_eV": {"300 K": [0.23, 0.23, 0.24, 0.38], "600 K": [0.24, 0.24, 0.25, 0.37], "900 K": [0.25, 0.25, 0.26, 0.37]}, "conductivity_mass_in_electron_masses": {"300 K": [0.39, 0.39, 0.4, 0.58], "600 K": [0.45, 0.45, 0.46, 0.63], "900 K": [0.55, 0.55, 0.56, 0.71]}, "seebeck_mass_in_electron_masses": {"300 K": [0.81, 0.81, 0.82, 0.74], "600 K": [0.79, 0.79, 0.8, 0.79], "900 K": [0.81, 0.81, 0.82, 0.82]}, "highest_power_factor_over_relaxation_time_1e10_W_per_m_K2_s": {"300 K": 1.5, "600 K": 3.0, "900 K": 2.9}, "doping_at_that_power_factor_per_cm3": {"300 K": 1e+21, "600 K": 1e+21, "900 K": 1e+21}, "seebeck_coefficient_at_that_power_factor_microvolt_per_K": {"300 K": -17, "600 K": -24, "900 K": -23}, "overlap_of_these_bands_eV": 0.43}, "structure": {"cell": {"a": 6.432, "b": 3.827, "c": 7.426}, "sites": [["Ta", "4c", 0.0279, 0.25, 0.1777], ["Rh", "4c", 0.1436, 0.25, 0.5632], ["Ge", "4c", 0.26, 0.25, 0.8759]], "relaxed_in": "r²SCAN", "starting_structure": "a calculated one from the Materials Project"}, "ground_state": {"method": "r²SCAN", "program": "dft", "energy_above_hull_meV_per_atom": 27, "magnetic_order": "none"}, "notes_on_the_results": {"notes": ["The bands are r²SCAN's, corrected by a fit to HSE06's own levels at 54 k-points. Near the edges the fit misses a point that is left out of it by about 11 meV, on average.", "The bands have an overlap of 0.43 eV, against an overlap of 0.32 eV in r²SCAN with spin–orbit coupling. A narrow gap or an overlap can change much with the method, and these results with it.", "Within 0.3 eV of their bottom, the conduction bands have minima at a point near k = (0.32, 0, 0.4) (4 valleys). Here k is in the reciprocal axes of the conventional cell. Valleys with a barrier of under 15 meV between them count as one.", "If the real crystal has a gap, even HSE06 may leave it too narrow or closed, since the structure was relaxed without one, which can move the bonds that set it.", "The undoped crystal's own electrons and holes change the coefficient by 10 μV/K or more up to 10²⁰ per cm³ at 300 K, up to 10²¹ at 600 K and up to 10²¹ at 900 K, and the second set's often at heavier doping and lower temperature too. Those values, of which some even have their sign reversed, hang on the overlap, and on giving electrons and holes the same relaxation time.", "The undoped values hang on the overlap, and the coefficient above all on the assumption that electrons and holes have the same relaxation time. At 300, 600 and 900 K the two sets disagree even in its sign, so the bands alone don't settle it.", "The highest power factor is sought among the dopings of 10¹⁷ to 10²¹ per cm³ that give the coefficient the carriers' own sign, and leave the Fermi level within 0.5 eV of the overlap. At 300, 600 and 900 K it is still rising at one of those limits. At 300, 600 and 900 K its coefficient is under 100 μV/K in size, so the carriers' own conduction of heat would leave a poor thermoelectric.", "The remaining notes are on the crystal's structure and ground state.", "The crystal lies 27 meV per atom above another structure of this formula, one built by analogy with a form of TaRhSn, in space group F-43m."]}, "run_times": {"this_property": ["r²SCAN+SOC single point with band energies, 16 runs (12 atoms, 320 k-points): from 38 s (bands at 4 k-points) to 96 s (bands at 52 k-points) on 16 vCPUs (Intel Xeon), summing to 16 min.", "Gaussian-process model of a hybrid's correction to the bands, 4 runs: 2 to 3 s each on 4 vCPUs (AMD EPYC), summing to 11 s.", "HSE06+SOC single point with band energies, 7 runs (12 atoms, 45 k-points, bands at 6 k-points, light settings): 1.8 to 2.4 min each on 32 vCPUs (Intel Xeon), summing to 14 min.", "BoltzTraP2, band interpolation and Boltzmann transport (12 atoms, 10 bands, 753 irreducible k-points): 24 s on 4 vCPUs (AMD EPYC).", "BoltzTraP2, band interpolation and search for valleys (12 atoms, 10 bands, 753 irreducible k-points): 20 s on 4 vCPUs (AMD EPYC).", "Together these used 12 vCPU-hours."]}}